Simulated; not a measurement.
{"formula": "Sc2CO", "space_group": "R-3m", "property": "band gap", "method": {"name": "HSE06, without phonons or spin–orbit coupling, but for the values that name the coupling", "program": "dft", "known_error": "In our tests on 27 semiconductors to which it gave under 1 eV, HSE06 missed the measured gap by 0.2 eV on average."}, "notes": ["The change that spin–orbit coupling makes to the gap is from HSE06 made self-consistent with it.", "Coordinates of k are in the reciprocal axes of the conventional cell."], "caution": "The crystal's structure or ground state is in some doubt; see the notes after the results.", "structure": {"cell": {"a": 3.235, "c": 15.846}, "sites": [["Sc", "6c", 0, 0, 0.2536], ["C", "3a", 0, 0, 0], ["O", "3b", 0, 0, 0.5]], "relaxed_in": "r²SCAN", "starting_structure": "a calculated one from the Materials Project"}, "values": {"band_gap_eV": 0.39, "gap_type": "indirect", "valence_top_at": "Γ", "conduction_bottom_at": "zone-boundary point k = (0, 0.5, 1)", "least_direct_gap_eV": 1.0, "least_direct_gap_at": "zone-boundary point k = (0, 0.5, 1)", "band_gap_with_spin_orbit_eV": 0.38, "least_direct_gap_with_spin_orbit_eV": 1.0}, "ground_state": {"method": "r²SCAN", "program": "dft", "energy_above_hull_meV_per_atom": 20, "band_gap_eV": 0.0, "magnetic_order": "none"}, "notes_on_the_results": {"notes": ["The remaining notes are on the crystal's structure and ground state.", "The crystal lies 20 meV per atom above another structure of this formula, one from our own calculations in space group I4_1/amd.", "The ground state's bands, in r²SCAN, touch or overlap only slightly, and that functional can close a real gap."]}, "run_times": {"this_property": ["HSE06 single point (4 atoms, 432 k-points): 11 s on 16 vCPUs (AMD EPYC).", "HSE06 single point with band energies (4 atoms, 432 k-points, bands at 9 k-points): 6 s on 16 vCPUs (AMD EPYC 9R45).", "r²SCAN+SOC single point with band energies (4 atoms, 500 k-points, with a search for the band edges over many further k-points): 10 s on 4 vCPUs (AMD EPYC).", "HSE06+SOC single point (4 atoms, 432 k-points): 28 s on 16 vCPUs (AMD EPYC).", "HSE06+SOC single point with band energies (4 atoms, 432 k-points, bands at 9 k-points): 63 s on 16 vCPUs (AMD EPYC).", "Together these used 29 vCPU-minutes."]}}